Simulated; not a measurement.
{"material": "amorphous SiO₂/largely crystalline HfO₂ with an oxide layer of 50% Ba and 50% Ta", "family": "dipole layers between amorphous silica and largely crystalline hafnia", "design": {"dopant": "Ta", "codopant": "Ba", "share": 50}, "added_cations_1e14_per_cm2": {"Ba": 3.63, "Ta": 3.63}, "method": "Learned potentials made this structure. NEP89 quenched the two films, and PET-MAD relaxed them, and then, with every mass set to 25 u, melted the middle of the stack at 5000 K, held it at 3200 K for 4.5 ps, cooled it to 1400 K in 9 ps and then to 100 K, and relaxed it. r²SCAN at 500 eV (PAW, Γ point, dipole correction) then relaxed it for up to 12 steps, towards 0.12 eV/Å. Atoms tagged 0 stayed where the potentials put them, and those tagged 2 moved as one body. The undoped stacks' and crystalline oxides' values were calculated beforehand in the DFT code, with the same PAW files. A threshold shift is the vacuum step of a blank, which is the same stack with a layer of HfO₂, less this stack's.", "check_against_measurements": "This method missed its check: for six elements, differences between mean shifts were 0.32 V off, where 0.25 was allowed and predicting no change gives 0.44. That supports a large change's direction, and not its size. The other quantities are unchecked. No measured shift was compared for Ba.", "limits": "There is no silicon channel, gate metal or fixed charge, and the layer was put at the interface by hand. The potentials have no explicit long-range electrostatics. PET-MAD's energies favour large dipoles more than r²SCAN's do, so it probably exaggerates differences between layers. The slab's free faces can set its gap. The melt's height is fixed by an assumed volume for each oxide, which the added thickness mostly repeats.", "note": "This is one small glass. Its step scatters from glass to glass by 0.6 to 1.2 V, depending on the layer, so only the mean of many is a prediction. A state's shares are as the DFT code divides it among the atoms, and another division would give other shares.", "zero_of_the_shifts": "The blank only adds HfO₂ to HfO₂, which should shift nothing, yet its vacuum step lies 0.26 ± 0.05 V from that of the stack with no layer, for an unknown cause. So the zero of these shifts is unsure by about that much, and those from the blank were mostly more negative than the measured ones.", "threshold_shift_of_all_cells_V": {"mean": -0.731, "standard_error": 0.082, "cells": 128, "mean_from_the_stack_with_no_layer": -0.466}, "r2SCAN": {"vacuum_step_hafnia_less_silica_eV": -1.046, "slab_gap_eV": 4.095, "highest_filled_state_shares": {"O": 0.95, "Si": 0.04, "Hf": 0.0, "Ta": 0.0, "Ba": 0.0}, "lowest_empty_state_shares": {"O": 0.36, "Si": 0.02, "Hf": 0.14, "Ta": 0.47, "Ba": 0.01}, "threshold_shift_V": -0.808, "largest_force_left_eV_per_angstrom": 0.419, "dopants": {"Ba": {"effective_coordination_number": 4.6, "oxygen_bond_angstrom": 2.687, "share_of_its_oxygens_on_Si": 0.42, "share_of_its_oxygens_on_Hf": 0.58}, "Ta": {"effective_coordination_number": 4.86, "oxygen_bond_angstrom": 1.929, "share_of_its_oxygens_on_Si": 0.25, "share_of_its_oxygens_on_Hf": 0.65}}, "Si_O_Si_bridges": 44, "oxygens_on_one_Si": 9, "O_O_bonds": 0}, "structure_from_the_learned_potentials": {"cell_angstrom": [10.5, 10.5, 30.0], "elements": "O O O O O O O O O O Si O O Si O Si O Si Si Si O O Si O Si Si O O O O O O O O O Si Si Si Si O O O O Si Si Si Si O O O O O O Si O Si Si Si O Si Si O O O Si O O O O O O O Hf O O Hf O O O Hf Hf O Hf O Hf Hf Hf Hf O Hf O O Hf O O O Hf Hf Hf O O O O O O O O O O O O Hf Hf O Hf Hf O O O Hf O O Hf O O O O O Hf O O O O O O Hf O O Hf O O O O Hf O O O Ta O Ba O O O O Ta O Ba O O Ta Ta O Ba O O Ba", "tags": "0000001010011001100101110011100000010111111100110101001010111010101111111112112222111122112121221122222111122212112212111111212121221221221122221111111111111111111111", "positions_angstrom": [[5.554, 1.892, 6.36], [6.562, 4.452, 5.851], [10.26, 9.547, 7.797], [0.335, 1.472, 8.916], [4.855, 10.169, 7.724], [3.696, 0.195, 5.383], [9.292, 6.358, 12.264], [0.95, 10.071, 5.47], [0.325, 8.474, 12.414], [6.982, 8.707, 7.825], [5.445, 3.518, 6.654], [2.764, 0.296, 15.102], [4.91, 9.808, 12.243], [2.313, 3.588, 6.287], [0.058, 5.784, 8.062], [4.173, 6.442, 9.645], [1.583, 6.189, 12.698], [0.138, 5.9, 6.448], [1.889, 1.726, 8.519], [5.56, 4.586, 13.516], [4.656, 7.613, 8.629], [2.741, 6.168, 8.849], [0.289, 6.93, 11.944], [8.034, 3.223, 8.858], [2.177, 0.62, 5.844], [10.296, 10.442, 9.126], [7.952, 2.087, 11.286], [2.207, 10.291, 12.519], [1.563, 4.496, 10.138], [8.821, 9.131, 5.766], [3.919, 3.954, 6.196], [5.776, 3.847, 8.244], [0.394, 7.495, 6.098], [2.238, 0.575, 7.452], [6.264, 9.827, 5.584], [6.298, 9.249, 11.616], [7.304, 8.705, 6.212], [1.291, 3.134, 10.944], [1.204, 5.808, 9.287], [1.218, 6.986, 20.949], [8.86, 0.044, 9.87], [5.486, 5.52, 9.813], [6.841, 5.553, 13.24], [3.19, 6.57, 12.717], [7.601, 5.665, 6.294], [6.919, 4.729, 9.048], [8.631, 0.61, 11.392], [3.311, 7.888, 13.7], [7.612, 5.646, 7.916], [3.726, 6.845, 11.205], [9.173, 5.46, 5.847], [10.046, 0.465, 12.204], [2.057, 3.175, 7.835], [10.387, 9.056, 6.254], [0.85, 9.823, 10.218], [5.102, 0.3, 6.24], [7.796, 6.79, 12.808], [5.566, 8.991, 8.59], [1.804, 3.015, 12.41], [0.8, 9.925, 11.852], [8.592, 3.328, 10.362], [7.103, 7.134, 5.757], [5.763, 4.073, 15.104], [1.957, 2.213, 5.421], [8.025, 7.628, 15.715], [1.336, 4.87, 5.937], [5.954, 9.554, 10.045], [6.848, 7.741, 11.845], [4.111, 5.472, 13.536], [0.552, 6.853, 10.35], [2.389, 2.031, 10.057], [7.48, 10.236, 12.102], [4.648, 2.914, 19.168], [10.143, 3.541, 15.478], [8.353, 7.01, 20.948], [1.304, 7.236, 23.084], [4.724, 6.88, 20.992], [4.801, 1.735, 20.955], [8.304, 5.87, 24.56], [10.054, 4.57, 24.189], [4.807, 1.986, 23.087], [4.807, 5.867, 24.556], [10.085, 5.616, 20.452], [8.261, 9.66, 20.8], [1.34, 2.803, 19.12], [8.295, 8.291, 19.257], [6.552, 9.819, 24.186], [6.557, 4.574, 24.187], [1.225, 5.494, 16.43], [6.578, 0.322, 20.395], [6.553, 8.347, 22.794], [10.198, 4.201, 18.576], [1.303, 1.985, 23.088], [2.687, 6.949, 18.937], [1.303, 8.676, 24.609], [8.302, 0.617, 24.564], [6.324, 9.777, 16.597], [10.033, 0.323, 20.506], [10.052, 9.821, 24.187], [3.055, 3.096, 22.803], [10.054, 3.097, 22.801], [8.301, 8.676, 24.606], [4.808, 3.427, 24.614], [1.528, 1.978, 17.21], [6.557, 1.957, 19.016], [8.488, 9.033, 16.396], [4.899, 4.471, 20.452], [4.801, 0.617, 24.559], [10.054, 8.346, 22.797], [3.054, 8.348, 22.797], [8.354, 1.704, 20.92], [8.304, 7.235, 23.082], [3.014, 5.603, 20.457], [8.804, 6.294, 16.245], [4.803, 7.235, 23.082], [3.055, 4.57, 24.189], [1.217, 1.671, 20.884], [1.305, 5.866, 24.557], [8.074, 3.34, 17.188], [6.431, 5.866, 20.486], [6.438, 7.714, 16.093], [10.132, 6.974, 18.893], [3.034, 0.493, 17.096], [10.038, 9.427, 18.998], [8.305, 3.428, 24.614], [9.946, 1.659, 18.941], [10.052, 5.818, 22.602], [10.142, 3.142, 10.8], [8.304, 1.984, 23.089], [4.936, 9.684, 20.508], [1.304, 3.424, 24.617], [3.047, 0.569, 22.602], [5.707, 4.209, 17.923], [3.054, 5.82, 22.603], [10.05, 0.568, 22.604], [3.292, 0.153, 20.652], [4.804, 8.675, 24.61], [6.551, 0.569, 22.603], [8.365, 2.937, 19.183], [4.535, 2.117, 17.015], [1.301, 0.616, 24.561], [6.556, 5.819, 22.599], [6.557, 3.098, 22.8], [3.053, 9.822, 24.187], [7.714, 4.726, 10.589], [6.949, 1.183, 16.106], [4.566, 9.753, 17.454], [6.259, 2.943, 16.554], [8.202, 4.549, 20.315], [4.519, 6.518, 17.108], [1.539, 9.565, 20.505], [2.956, 4.067, 18.894], [8.162, 7.688, 14.104], [6.776, 6.951, 18.884], [10.061, 4.89, 16.69], [1.901, 9.354, 17.78], [9.72, 0.924, 16.294], [5.21, 9.803, 14.828], [1.219, 4.431, 20.627], [3.699, 9.731, 13.768], [1.221, 8.228, 19.138], [5.323, 3.321, 12.63], [5.122, 2.125, 10.627], [3.107, 1.382, 19.079], [7.069, 9.814, 18.599], [2.186, 3.426, 14.754]]}, "structure_after_r2SCAN": {"cell_angstrom": [10.5, 10.5, 30.0], "elements": "O O O O O O O O O O Si O O Si O Si O Si Si Si O O Si O Si Si O O O O O O O O O Si Si Si Si O O O O Si Si Si Si O O O O O O Si O Si Si Si O Si Si O O O Si O O O O O O O Hf O O Hf O O O Hf Hf O Hf O Hf Hf Hf Hf O Hf O O Hf O O O Hf Hf Hf O O O O O O O O O O O O Hf Hf O Hf Hf O O O Hf O O Hf O O O O O Hf O O O O O O Hf O O Hf O O O O Hf O O O Ta O Ba O O O O Ta O Ba O O Ta Ta O Ba O O Ba", "tags": "0000001010011001100101110011100000010111111100110101001010111010101111111112112222111122112121221122222111122212112212111111212121221221221122221111111111111111111111", "positions_angstrom": [[5.554, 1.892, 6.36], [6.562, 4.452, 5.851], [10.26, 9.547, 7.797], [0.335, 1.472, 8.916], [4.855, 10.169, 7.724], [3.696, 0.195, 5.383], [9.281, 6.363, 12.336], [0.95, 10.071, 5.47], [0.376, 8.455, 12.422], [6.982, 8.707, 7.825], [5.445, 3.518, 6.654], [2.257, 0.023, 14.956], [4.858, 9.54, 12.254], [2.313, 3.588, 6.287], [0.058, 5.784, 8.062], [4.166, 6.43, 9.63], [1.539, 6.12, 12.689], [0.138, 5.9, 6.448], [1.889, 1.726, 8.519], [5.488, 4.542, 13.273], [4.656, 7.613, 8.629], [2.726, 6.184, 8.831], [0.269, 6.903, 11.956], [7.955, 3.159, 8.902], [2.177, 0.62, 5.844], [10.296, 10.442, 9.126], [7.981, 2.108, 11.336], [2.202, 10.375, 12.318], [1.602, 4.501, 10.145], [8.821, 9.131, 5.766], [3.919, 3.954, 6.196], [5.776, 3.847, 8.244], [0.394, 7.495, 6.098], [2.238, 0.575, 7.452], [6.264, 9.827, 5.584], [6.27, 9.198, 11.591], [7.304, 8.705, 6.212], [1.296, 3.126, 10.922], [1.2, 5.804, 9.291], [0.702, 7.029, 20.739], [8.848, 0.064, 9.86], [5.503, 5.542, 9.783], [6.766, 5.565, 13.203], [3.143, 6.516, 12.686], [7.601, 5.665, 6.294], [6.919, 4.729, 9.048], [8.592, 0.606, 11.384], [3.191, 7.835, 13.688], [7.612, 5.646, 7.916], [3.689, 6.813, 11.187], [9.173, 5.46, 5.847], [10.006, 0.409, 12.19], [2.057, 3.175, 7.835], [10.387, 9.056, 6.254], [0.822, 9.767, 10.184], [5.102, 0.3, 6.24], [7.752, 6.784, 12.776], [5.566, 8.991, 8.59], [1.72, 2.954, 12.408], [0.76, 9.903, 11.8], [8.587, 3.34, 10.374], [7.103, 7.134, 5.757], [5.644, 3.739, 14.726], [1.957, 2.213, 5.421], [7.528, 7.491, 15.616], [1.336, 4.87, 5.937], [5.938, 9.59, 10.032], [6.916, 7.719, 11.718], [4.055, 5.419, 13.484], [0.513, 6.823, 10.361], [2.402, 2.026, 10.045], [7.405, 10.254, 12.076], [4.154, 2.911, 18.878], [9.62, 3.298, 15.304], [7.838, 7.056, 20.711], [0.793, 7.272, 22.87], [4.22, 6.9, 20.776], [4.283, 1.789, 20.736], [7.793, 5.906, 24.346], [9.544, 4.607, 23.975], [4.296, 2.023, 22.873], [4.296, 5.904, 24.342], [9.575, 5.636, 20.241], [7.752, 9.7, 20.557], [0.849, 2.774, 18.882], [7.775, 8.328, 18.971], [6.042, 9.856, 23.972], [6.046, 4.61, 23.973], [0.528, 5.416, 16.17], [6.058, 0.363, 20.205], [6.042, 8.383, 22.58], [9.705, 4.145, 18.376], [0.792, 2.021, 22.874], [2.174, 6.932, 18.727], [0.792, 8.712, 24.395], [7.791, 0.654, 24.349], [5.866, 9.737, 16.436], [9.532, 0.313, 20.307], [9.541, 9.858, 23.973], [2.544, 3.133, 22.588], [9.544, 3.133, 22.587], [7.79, 8.713, 24.392], [4.297, 3.463, 24.399], [1.103, 1.918, 16.993], [6.078, 2.009, 18.806], [7.984, 8.7, 16.63], [4.458, 4.528, 20.085], [4.29, 0.654, 24.345], [9.544, 8.383, 22.583], [2.543, 8.384, 22.583], [7.856, 1.735, 20.728], [7.793, 7.271, 22.868], [2.529, 5.603, 20.224], [8.074, 6.038, 16.058], [4.292, 7.272, 22.868], [2.544, 4.607, 23.975], [0.749, 1.69, 20.664], [0.794, 5.902, 24.343], [7.578, 3.416, 17.056], [5.948, 5.931, 20.271], [5.921, 7.769, 15.671], [9.633, 6.972, 18.68], [2.635, 0.368, 16.879], [9.545, 9.434, 18.798], [7.794, 3.464, 24.399], [9.46, 1.621, 18.733], [9.541, 5.854, 22.387], [10.15, 3.163, 10.734], [7.794, 2.021, 22.875], [4.412, 9.727, 20.325], [0.793, 3.461, 24.402], [2.536, 0.605, 22.388], [5.073, 4.118, 17.47], [2.543, 5.856, 22.388], [9.539, 0.605, 22.39], [2.768, 0.193, 20.45], [4.293, 8.712, 24.396], [6.04, 0.606, 22.388], [7.905, 2.935, 19.013], [4.17, 1.862, 16.75], [0.79, 0.653, 24.347], [6.045, 5.855, 22.385], [6.046, 3.134, 22.586], [2.542, 9.859, 23.973], [7.785, 4.779, 10.55], [6.761, 1.067, 16.081], [4.064, 9.485, 17.17], [5.884, 2.784, 16.32], [7.707, 4.58, 20.097], [4.05, 6.582, 16.914], [1.024, 9.587, 20.318], [2.447, 4.043, 18.669], [8.018, 7.735, 14.084], [6.256, 6.962, 18.614], [9.407, 4.684, 16.457], [1.392, 9.35, 17.613], [9.462, 0.602, 16.163], [4.868, 10.22, 14.704], [0.723, 4.471, 20.405], [3.462, 9.704, 13.649], [0.702, 8.216, 18.969], [5.306, 3.501, 12.134], [5.206, 1.996, 10.355], [2.656, 1.359, 18.834], [6.473, 9.845, 18.436], [1.716, 3.507, 14.747]]}, "run_times": ["melt and quench of 2 cells with the learned potential PET-MAD, 64 runs (166 atoms): 1,967 to 9,373 s each on 4 vCPUs (AMD EPYC, Intel Xeon).", "r²SCAN relaxation, 128 runs (166 atoms): 128 to 1,095 s each on 16 vCPUs (AMD EPYC, Intel Xeon).", "HSE06 single point, 4 runs (166 atoms): 546 to 1,048 s each on 16 vCPUs (AMD EPYC, Intel Xeon)."]}